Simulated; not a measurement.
{"formula": "C17H19NO3", "space_group": "P2_1", "property": "Bader charges", "method": {"name": "r²SCAN+rVV10, with Bader's analysis of the density", "program": "our DFT code", "known_error": "In our tests on over 100 crystals, our DFT code's and VASP's mean charges of an element differed by 0.01 e in the median, and by about 0.3 e at most, in perchlorates, where our DFT code's match a calculation with all the electrons."}, "notes": ["Sites are numbered by element in the order of the structure's list, and are given only where an element's atoms differ by 0.05 e or more.", "A Bader charge is not an oxidation state: in a salt it's usually smaller, and in an alloy it also counts how the atoms share the space.", "Our own script averages the atoms' charges, and gives any maximum of the density on a bond between two like atoms of a non-metal or metalloid to those atoms.", "The remaining notes are on the crystal's structure and ground state.", "In a crystal of molecules, the gap in r²SCAN+rVV10 was typically 35 to 45% narrower than by G₀W₀ in our tests."], "values": {"mean_charges_e": {"C": 0.17, "H": 0.11, "O": -1.2, "N": -1.32}, "charges_of_unlike_sites_e": {"C1": -0.06, "C2": -0.06, "C3": -0.06, "C4": -0.06, "C5": -0.02, "C6": -0.05, "C7": 0.46, "C8": -0.04, "C9": 0.0, "C10": -0.03, "C11": 0.49, "C12": -0.04, "C13": 0.39, "C14": 0.84, "C15": -0.01, "C16": 0.56, "C17": 0.61, "H1": 0.04, "H2": 0.04, "H3": 0.03, "H4": 0.06, "H5": 0.04, "H6": 0.07, "H7": 0.06, "H8": 0.04, "H9": 0.11, "H10": 0.03, "H11": 0.03, "H12": 0.04, "H13": 0.04, "H14": 0.06, "H15": 0.01, "H16": 0.64, "H17": 0.52, "H18": 0.04, "H19": 0.12, "O1": -1.15, "O2": -1.21, "O3": -1.24}, "mean_basin_volumes_Å3": {"C": 9.8, "H": 6.1, "O": 16.2, "N": 13.3}}, "structure": {"cell": {"a": 9.866, "b": 6.352, "c": 11.475, "beta": 104.09}, "sites": [["C", "2a", -0.0041, 0, 0.3745], ["C", "2a", -0.0043, 0.8999, 0.72], ["C", "2a", 0.1112, 0.2576, 0.2786], ["C", "2a", 0.1065, 0.0563, 0.3255], ["C", "2a", 0.1107, 0.6424, 0.6213], ["C", "2a", 0.1058, 0.8429, 0.6704], ["C", "2a", 0.1232, 0.8433, 0.0494], ["C", "2a", 0.2097, 0.4879, 0.9459], ["C", "2a", 0.2233, 0.5812, 0.5601], ["C", "2a", 0.242, 0.2908, 0.9027], ["C", "2a", 0.2781, 0.5583, 0.0585], ["C", "2a", 0.3404, 0.1639, 0.9736], ["C", "2a", 0.3529, 0.4799, 0.6413], ["C", "2a", 0.3872, 0.4359, 0.1348], ["C", "2a", 0.4121, 0.2316, 0.0899], ["C", "2a", 0.4459, 0.3882, 0.5633], ["C", "2a", 0.5013, 0.088, 0.1657], ["H", "2a", -0.0066, 0.8445, 0.4132], ["H", "2a", -0.0093, 0.0575, 0.7554], ["H", "2a", 0.0335, 0.74, 0.0465], ["H", "2a", 0.1156, 0.9827, 0.1022], ["H", "2a", 0.1241, 0.8904, 0.9581], ["H", "2a", 0.1291, 0.5831, 0.8889], ["H", "2a", 0.1987, 0.3044, 0.2428], ["H", "2a", 0.1806, 0.4689, 0.4884], ["H", "2a", 0.191, 0.9466, 0.326], ["H", "2a", 0.1872, 0.9563, 0.6665], ["H", "2a", 0.1856, 0.2411, 0.814], ["H", "2a", 0.258, 0.7181, 0.5168], ["H", "2a", 0.3244, 0.3529, 0.6952], ["H", "2a", 0.3635, 0.009, 0.9435], ["H", "2a", 0.3886, 0.2528, 0.5149], ["H", "2a", 0.4241, 0.7194, 0.3147], ["H", "2a", 0.4479, 0.7846, 0.6988], ["H", "2a", 0.4558, 0.5051, 0.4959], ["H", "2a", 0.4872, 0.4294, 0.8661], ["O", "2a", 0.2496, 0.7414, 0.1085], ["O", "2a", 0.4193, 0.8349, 0.3713], ["O", "2a", 0.4544, 0.503, 0.2379], ["N", "2a", 0.4291, 0.6338, 0.7252]], "relaxed_in": "r²SCAN+rVV10", "starting_structure": "a measured one from the Crystallography Open Database"}, "ground_state": {"method": "r²SCAN+rVV10", "program": "our DFT code", "energy_above_hull_meV_per_atom": 182, "magnetic_order": "none"}, "run_times": {"this_property": ["Our DFT code, r²SCAN+rVV10 single point with Bader charges (80 atoms, 60 k-points): 51 s on 16 vCPUs (AMD EPYC)."]}}